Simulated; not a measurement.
{"property": "core-level binding energies and their shifts (XPS)", "surface": "bare Cu(111)", "species": "CCl4 (carbon tetrachloride), adsorbed whole. 2 of its Cl are each bonded to 1 Cu of the surface.", "structure_from": "r²SCAN+rVV10 in our DFT code relaxed it, after a search with a learned potential. It's the lowest structure found in which the adsorbate stays whole, but the search also met a lower product of a reaction. In that functional it lies at -0.56 eV from the clean slab and the free adsorbate.", "series": ["Core levels after adsorption of chlorinating gases on bare Cu(111), changing the gas", "Core levels after adsorption of compounds of C on bare Cu(111), changing the ligands", "Core levels after adsorption of the compounds MCl4 on bare Cu(111), changing the central atom M", "Core levels after adsorption of CCl4 on the metals, nitrides and oxides that meet in selective deposition, changing the surface"], "slab": "The slab was cut from the bulk crystal, with 4 atomic layers. The lowest 2 are held at the bulk's places. Here its cell has 64 Cu, C and 4 Cl in all, on 0.88 nm², which makes 1.14 of the added species per nm².", "definition": "A binding energy is the energy that takes one electron out of that atom's core shell, with the other electrons relaxed and the nuclei held, as in the main line of an X-ray photoelectron spectrum (XPS). It counts from the Fermi level. For a shift from a gas, the clean face's work function is added. A shift is this line less the other, so that a positive one is a higher binding energy. Its initial-state part is the change in the depth of the shell's Kohn–Sham level without a hole, and its final-state part is the rest, which is negative where the hole is better screened. Satellites, multiplets and vibrations are left out.", "method": "Plane-wave PAW DFT in VASP 6.6.1, in r²SCAN, RPBE and PBEsol, all on that one structure, with a cutoff of 450 eV, real-space projectors, Gaussian smearing of 0.15 eV, a shifted 4×4 mesh, and the Coulomb kernel cut off across the vacuum. The PAW files are Cu, C and Cl_GW. Each energy is the difference of two self-consistent total energies, with and without the hole (ΔSCF). The hole is spherical and has no spin, and the rest of the core is frozen. The runs have no spin. The electron goes to the Fermi level. Our own classical correction, for a charge and its mirror image with the calculated dipole, takes out the repulsion of the hole's periodic images. Charges are Bader's, from critic2, and count the hole's own. They're only a rough guide to a shift, since a hole makes its atom's basin swell, and the border between two atoms of one element moves easily. So a species' gain of Bader electrons overstates what the hole draws from the slab, most of all where its atom is bonded to the surface. A bond here is a distance within about 0.4 Å of the sum of two covalent radii.", "scale": "The calculation gives only differences, so each functional is made to match one measured line of each element, which no shift depends on: Cl 2p3/2 at 207.39 eV in HCl gas (as given by Beach, 1985); C 1s at 290.84 eV in CH4 gas (as given by Wang and Chong, 2025); Cu 2p3/2 at 932.7 eV from the Fermi level in copper (as given by the X-Ray Data Booklet).", "known_errors": "Our lab check was on faces of metals, clean and with atoms or small molecules. r²SCAN missed 19 measured shifts of the substrate's own top atoms by 0.07 eV on average, or 20% of their mean size (RPBE by 0.06 eV and PBEsol by 0.06 eV), and by 0.1 at most, and had the right sign in 15 of the 15 of 0.2 eV or more. It missed 34 binding energies by 0.20 eV on average, or 0.05% (RPBE by 0.26 eV and PBEsol by 0.27 eV), and by 0.7 at most. In a change of those from one species or surface to another it missed by 0.29 eV, or 23% of the changes' mean size. That met our own marks. It had no case like this one, with such a species on this sort of substrate, so these values' errors may be larger. On the molecules by which we chose the PAW files, r²SCAN's shifts differed on average from those of all-electron PySCF, whose whole core relaxes, by 0.09 eV for Cl (3%; 7 molecules; 0.03 eV in the final-state part alone), 0.05 eV for C (1%; 10 molecules; 0.03 eV in the final-state part alone) and 0.09 eV for Cu (16%; 3 molecules; 0.10 eV in the final-state part alone). In tests on Al, Cu or Ru, a line moved by 0.02 eV on average and 0.07 at most with the holes twice as far apart, at the same coverage (6 holes, in PBEsol); by 0.01 eV on average and 0.02 at most with a finer k-mesh (6 holes, in PBEsol); by 0.04 eV on average and 0.14 at most with a cutoff of 600 eV and exact projectors (6 holes, in r²SCAN). At the top of a tall species the holes' distance moved one by 0.11 eV. No thicker slab of a metal was tested. No shift of a surface species from a free molecule was checked against measurements, and such a one also has the error of the face's vacuum level. The lines are for this coverage, and include the field of the species in the other cells. In three PBEsol tests outside metals, a quarter of the coverage moved a line by 0.14 to 0.37 eV, or 14 to 27% of the species' change to the vacuum level. A line also depends on its structure: bonds 0.02 Å shorter moved one molecule's Hf 4f by 0.22 eV.", "substrate": {"about": "Its own lines are of a hole in a supercell of 64 atoms of the bulk crystal, at the slab's calculated lattice. The scales' crystals have lattices of their own, so even a pure metal's line can differ a little from the one that sets its scale.", "binding_energy_eV": {"Cu 2p3/2": {"r²SCAN": 932.8, "RPBE": 932.81, "PBEsol": 932.81}}, "clean_face's_work_function_eV": {"r²SCAN": 4.85, "RPBE": 4.61, "PBEsol": 4.92}, "work_function_with_the_species_in_r²SCAN_eV": 4.12}, "lines": [{"line": "Cl 2p3/2", "atom": "Cl1", "which_is": "Cl in CCl4, bonded to C, and to Cu of the surface", "atoms_like_it_with_itself": 2, "bond_lengths_ang": {"C": [1.8], "surface Cu": [2.64]}, "height_over_the_clean_face's_outermost_heavy_atom_ang": 2.6, "binding_energy_eV": {"r²SCAN": 199.91, "RPBE": 199.87, "PBEsol": 199.91}, "shifts": [{"from": "free CCl4's Cl bonded to C", "eV": {"r²SCAN": -2.1, "RPBE": -2.28, "PBEsol": -2.02}, "initial-state_part_in_r²SCAN_eV": 1.14, "final-state_part_in_r²SCAN_eV": -3.24}], "in_r²SCAN": {"bader_charge_without_and_with_the_hole_e": [-0.16, 0.13], "species'_gain_of_bader_electrons_with_the_hole": 0.87, "correction_for_the_hole's_images_already_included_eV": 0.0}}, {"line": "C 1s", "atom": "C2", "which_is": "C in CCl4, bonded to 4 Cl", "atoms_like_it_with_itself": 1, "bond_lengths_ang": {"Cl": [1.76, 1.78, 1.8, 1.8]}, "height_over_the_clean_face's_outermost_heavy_atom_ang": 3.3, "binding_energy_eV": {"r²SCAN": 288.45, "RPBE": 288.3, "PBEsol": 288.52}, "shifts": [{"from": "free CCl4's C bonded to 4 Cl", "eV": {"r²SCAN": -3.39, "RPBE": -3.47, "PBEsol": -3.14}, "initial-state_part_in_r²SCAN_eV": 0.68, "final-state_part_in_r²SCAN_eV": -4.07}], "in_r²SCAN": {"bader_charge_without_and_with_the_hole_e": [0.49, -0.19], "species'_gain_of_bader_electrons_with_the_hole": 1.2, "correction_for_the_hole's_images_already_included_eV": -0.01}}, {"line": "Cl 2p3/2", "atom": "Cl3", "which_is": "Cl in CCl4, bonded to C", "atoms_like_it_with_itself": 2, "bond_lengths_ang": {"C": [1.76]}, "height_over_the_clean_face's_outermost_heavy_atom_ang": 5.1, "doubt": "The hole draws much of an electron from the slab, although it lies over 4 Å above the surface. That state may be weak in a spectrum, whose main line would then lie higher.", "binding_energy_eV": {"r²SCAN": 200.05, "RPBE": 200.0, "PBEsol": 200.04}, "shifts": [{"from": "free CCl4's Cl bonded to C", "eV": {"r²SCAN": -1.97, "RPBE": -2.15, "PBEsol": -1.9}, "initial-state_part_in_r²SCAN_eV": 1.01, "final-state_part_in_r²SCAN_eV": -2.98}], "in_r²SCAN": {"bader_charge_without_and_with_the_hole_e": [-0.12, 0.16], "species'_gain_of_bader_electrons_with_the_hole": 0.97, "range_of_the_like_atoms'_initial-state_shifts_from_this_one_eV": [0.0, 0.1], "correction_for_the_hole's_images_already_included_eV": -0.03}}, {"line": "Cu 2p3/2", "atom": "Cu4", "which_is": "surface Cu bonded to 9 Cu, and to Cl of the species", "atoms_like_it_with_itself": 2, "bond_lengths_ang": {"Cu": "2.50 to 2.55", "species Cl": [2.64]}, "height_over_the_clean_face's_outermost_heavy_atom_ang": 0.0, "binding_energy_eV": {"r²SCAN": 932.63, "RPBE": 932.63, "PBEsol": 932.62}, "shifts": [{"from": "the substrate's own line", "eV": {"r²SCAN": -0.17, "RPBE": -0.18, "PBEsol": -0.19}, "initial-state_part_in_r²SCAN_eV": -0.26, "final-state_part_in_r²SCAN_eV": 0.09}], "in_r²SCAN": {"bader_charge_without_and_with_the_hole_e": [0.05, 0.54], "correction_for_the_hole's_images_already_included_eV": 0.0}}], "agreement_of_the_functionals": {"shifts_whose_sign_they_agree_on": 4, "shifts_whose_sign_they_disagree_on": 0, "their_mean_span": "0.21 eV, or 11% of the shifts' mean size"}, "clean_face's_top_atoms'_binding_energies_in_r²SCAN_eV": ["Cu bonded to 9 Cu, 0.0 Å deep: 932.48", "Cu bonded to 12 Cu, 2.0 Å deep: 932.77"], "structure": {"about": "In Å, with z along the outward normal. The atoms with lines are numbered, and the rest of the species and the slab's nearest atoms follow.", "cell_ang": [[10.07, 0.0, 0.0], [-5.035, 8.721, 0.0], [0.0, 0.0, 22.0]], "atoms": ["Cl1 0.00 0.00 0.00", "C2 0.02 1.67 0.66", "Cl3 0.12 1.63 2.42", "Cu4 -0.03 0.23 -2.63", "Cl 1.46 2.53 -0.01", "Cl -1.45 2.52 0.14", "Cu -1.27 0.96 -4.67", "Cu 1.24 0.97 -4.67", "Cu -0.01 -1.21 -4.68", "Cu -1.29 -1.95 -2.67", "Cu 1.24 -1.95 -2.67", "Cu 2.52 0.23 -2.68", "Cu -2.56 0.23 -2.68", "Cu 1.25 2.43 -2.62", "Cu -1.30 2.43 -2.64", "Cu 3.77 2.42 -2.67", "Cu -2.53 -4.11 -2.67", "Cu -2.53 -1.22 -4.69", "Cu -0.01 3.14 -4.67", "Cu 2.50 -1.22 -4.70"]}, "run_times": ["the ground state of a slab in VASP, in PBEsol and then RPBE and then r²SCAN (69 atoms): 3,326 s on 16 vCPUs (AMD EPYC).", "a core hole of a slab in VASP, in PBEsol and then RPBE and then r²SCAN, 4 runs (69 atoms): 1,534 to 3,079 s each on 16 vCPUs (AMD EPYC, Intel Xeon)."]}